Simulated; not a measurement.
{"formula": "SnS", "space_group": "Pnma", "property": "a calculation that gave no result", "of": {"calculation": "a search for hops corrected by DFT", "settings": {"ion": "Sn", "by": "vacancy", "directions": 1}}, "method": {"name": "a search for hops corrected by DFT, for the crystal as relaxed in r²SCAN+rVV10", "program": "UPET 0.3.1, and the DFT code"}, "caution": "The crystal's structure or ground state is in some doubt; see the notes after the results.", "structure": {"cell": {"a": 11.176, "b": 3.956, "c": 4.444}, "sites": [["Sn", "4c", 0.1186, 0.25, 0.1289], ["S", "4c", 0.3501, 0.25, 0.0154]], "relaxed_in": "r²SCAN+rVV10", "starting_structure": "a measured one from the Crystallography Open Database"}, "ground_state": {"method": "r²SCAN+rVV10", "program": "dft", "energy_above_hull_meV_per_atom": 0, "magnetic_order": "none"}, "notes_on_the_results": {"notes": ["No barrier is given for Sn by vacancies, since DFT didn't settle the saddle in 10 steps from the learned potential's structure. The search ran in the learned potential PET-MAD, in a supercell of 64 atoms that repeats every 11.9 Å, with the crystal's lattice held. The vacancy is made by removing Sn²⁺, against a uniform background charge. Energies are counted from the vacancy's lowest form, and the potential's values, in the same supercell, are in brackets. Those come from structures that the potential relaxed and DFT didn't. The hops calculated in r²SCAN+rVV10 are one of 3.50 Å along ⟨121⟩, with its saddle at 1.05 eV (1.08); one of 3.96 Å along b, at 1.07 eV (1.00); one of 4.18 Å along ⟨122⟩, at 2.48 eV (1.15). DFT's steps broke off before they had settled the saddle at 2.48 eV, so that energy is only the last step's, and is no result. The potential's own energies, on structures that it relaxed and DFT didn't, give 1.00 eV in this supercell. Taken as they stand, DFT's give a path along b at 1.05 eV. That figure comes from a run that broke down, so it is no result. In the supercell the potential has 1.00 eV for the saddle that limits its own easiest path, and on the same structures, with no atom moved, a second potential, PET-OMat, has 0.85 eV.", "The remaining notes are on the crystal's structure and ground state.", "At its size, the gap in r²SCAN+rVV10 is typically 20 to 40% too narrow, by our tests, and can be under half the real one."]}, "run_times": {"this_calculation": ["The learned potential PET-MAD, relaxations and nudged elastic bands for a vacancy's hops (63 atoms, at least 4 paths, minima and saddles relaxed again with 319 atoms): 7.4 min on 16 vCPUs (Intel Xeon).", "The learned potential PET-MAD, finite-difference Hessian to precondition DFT's steps, 4 runs (63 atoms): 40 to 41 s each on 4 vCPUs (AMD EPYC), summing to 2.7 min.", "r²SCAN+rVV10 single point, 20 runs (63 atoms, 1 k-point, charged cell): 23 to 38 s each on 4 vCPUs (AMD EPYC), summing to 10 min.", "Together these used 2.8 vCPU-hours."]}}